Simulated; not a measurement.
{"film": "amorphous In–Ga–Zn oxide (In:Ga:Zn = 3:1:2)", "defect": "one added H", "series": "Added H atoms in amorphous In–Ga–Zn oxide (In:Ga:Zn = 3:1:2), from site to site", "method": "Plane-wave PAW DFT in our DFT code, at the one k-point (¼, ¼, ¼) and at the film's own fixed lattice. r²SCAN found the structures, with the middle of a smooth cutoff at 330 eV in the searches and then at 540 eV. HSE06, DD-PBE0 and HISS are single points at those structures, at 510 eV. DD-PBE0 has 1/ε∞ = 0.26 of exact exchange, by the film's calculated ε∞, and HISS is a double range-separated hybrid. An even number of electrons was relaxed without spin, and then tested for a lower magnetic state in r²SCAN, but in the hybrids only at saddles with a narrow gap. \"HSE06, relaxed\" is no single point, but has each structure converged again in HSE06. At each charge DFT relaxed starting structures about the site, and for a full shell that stayed there a learned potential proposed more. The lowest form at the site was taken, which needn't be the lowest in the cell. Where hops were searched, it then settled, step by step, into any lower minimum that it reaches with its electrons kept, either over less than 0.2 eV or, if that minimum is no hop away, by a way no higher than its lowest hop. Values are for the settled form unless they say otherwise. H was searched throughout one sphere, of radius 3.5 Å about an O, so its forms lie at different places. At +1 it's a hydroxyl. At −1 it was searched as H⁻ on metal, and separately as a hydroxyl beside two electrons that metals trap within 4.2 Å of the H, and a level takes the lower of those in each method unless it says otherwise. That second search mostly began by drawing two metals together as the O between them made way. It had no learned potential, hops or settling, so how fast its form arises is unknown, and charge 0 wasn't started from it. A hop moves an O or H by over 1.5 Å to another site, or changes what an H is bonded to. It keeps any trapped electrons at every minimum and saddle on its way, and in r²SCAN has a barrier back of at least 0.15 eV. Its barrier is r²SCAN's highest saddle over the start, with no zero-point energy or correction for images. Where it has several, those within 0.1 eV of that one were tested too, and some lower ones, as where its prefactor is large. Its rate adds the waiting time over any of them that lengthens the wait by a quarter or more in some method. An untested one may still be the slowest. A rate is along that one way, and counts no time in any minimum but the start. A hop's end may fall further. A single hop may be undone, so these aren't the activation energies of diffusion. Climbing-image nudged elastic bands (NEBs) ran towards the likeliest neighbouring minima. A saddle was sought at each hump, and any that converged was relaxed down both sides, until saddles, or NEBs with no hump, joined the two ends, or a few rounds had run. The lowest hops found are given, with each sort of end in turn. Rates are from harmonic transition-state theory with quantum modes and no thermal expansion, times Skodje and Truhlar's tunnelling factor for a parabolic barrier. A prefactor is one saddle's rate divided by exp(−barrier/kT), so it includes the zero-point energy, which the barrier leaves out. Every method's rate has r²SCAN's prefactor, in which any other mode within 15 cm⁻¹ of zero counts as 15. The modes are the whole cell's, at the lower cutoff. Structures and charges are r²SCAN's. In, Ga and Zn count as bonded to O within 2.65, 2.35 and 2.5 Å, and to H within 2.45, 2.2 and 2.25. A bond to O is broken or made if it passes that by 0.15 Å on both sides. Coordinates are in Å from the O, the vacant site, the H or the middle of two H.", "film's_making": "The film is modelled by 7 cubic, periodic and stoichiometric cells of 168 atoms, with no surface and no hydrogen of their own. A learned potential cooled each from a melt, at 10 K/ps from 1,900 to 700 K, at no pressure. 1 more of this film's cells was dropped for beginning to crystallise. r²SCAN relaxed the cells to zero pressure, though a cube keeps a shear stress of about 1 GPa, and aged them: it put a vacancy (neutral, and +2) or a proton at each O, or a hydride beside each metal atom, relaxed, undid that and relaxed again, and kept any form that was over 0.04 eV lower with no O–O or metal–metal bond. A wider search can still find lower ones. A sputtered or ALD film isn't made so, and its structure may differ.", "known_errors": "At 34 sites r²SCAN's search was repeated with twice the effort and another seed. Of their 50 lowest barriers, 37 stayed within 0.05 eV. The rest moved by a median of 24%, and three several-fold, mostly as the defect began in another form. At the full cutoff and with opposite finite differences, 12 hops' r²SCAN prefactors moved by 0.08 of a decade (root mean square; 20%), but the harmonic approximation itself wasn't tested. Converged again in cells eight times as large, in r²SCAN at the lower cutoff, 61 barriers moved by 0.10 eV (root mean square; 12% of their mean), and most where the defect rearranges the film widely. Nine more had saddles whose filled level lay over r²SCAN's conduction edge or within 0.3 eV of it, and at least four of those ionised. Even with their electrons kept at the defect, the nine fell by 25% on average (17% in HSE06 at those structures), and two by over 75%. At the same structures, 31 r²SCAN barriers differed in VASP by 0.05 eV (root mean square; 6%). Against the RPA at the same structures, 36 barriers of defects with H were on average 12% lower in r²SCAN, and 7 to 8% in HSE06 and DD-PBE0, while HISS's scattered by 12%. For 24 of bare vacancies, the root mean square difference was 5% in HSE06 and DD-PBE0, 10% in r²SCAN and 14% in HISS. ", "lab_check": "We found no measurement of single hops in a film, or of H⁻'s, so only H⁺'s long-range diffusion was tested. For H⁺ in crystalline In₂O₃, HSE06's diffusivity at 450 °C was 6 times the measured one, within our bar of 30 times, but its activation energy was 44% (0.21 eV) too high, which misses our bar of 25%. In amorphous InGaZnO₄, HSE06's diffusivity (a geometric mean of eight cells) was off from four measured ones by a factor of 12 (from the logarithms' root mean square), within the bar of 30, being about 12 times too low at 100 °C and 19 times too high at 400. Its activation energy was 54% (0.44 eV) over the slope through those four, which misses the bar of 25%, and the other methods' were 46 to 68% over. The search was widened after the first comparison, in which HSE06 had a factor of 14 and 61%. The four are from one study, by way of a later paper's figure, of films rich in H whose ratio we took to be 1:1:1, and don't lie on one line: deuterium's slope up to 200 °C is 0.89 eV, and H's from 300 °C is 1.29. In crystalline ZnO, where we set no bar as measured slopes disagree, HSE06's diffusivity at 300 °C was about 85 times two measured ones, which traps may lower. Models of films' anneals and transistors' drift that were built on like calculations have missed their tests against measurements.", "cell": {"atoms": "In36 Ga12 Zn24 O96", "side_Å": 13.01, "film's_density_g/cm³": 6.19}, "site": "cell 5, site 165, an O that was chosen at random, apart from its cell's others", "charges": [{"charge": "+1", "start": {"hydrogen_is": "a hydroxyl", "hydrogen": [{"nearest_O_Å": 0.987, "next_O_Å": 1.75, "between_those_O_Å": 2.71, "nearest_O's_metals": "Zn at 2.01 Å (4 O), Ga at 2.04 Å (5 O), Zn at 2.23 Å (5 O)", "Bader_charge_e": 0.61}]}, "search": "16 relaxations at neighbouring places, 42 NEBs and 49 saddles", "hops": [{"hop": "the proton moves to another O", "saddles_on_the_way": 4, "H_moves_Å": [2.02], "film's_change": {"furthest_move": "O by 0.97 Å", "move_over_0.5_Å": "5 O and 3 In", "bonds_broken": "4 In–O, 1 Ga–O and 2 Zn–O", "bonds_made": "4 In–O and 1 Zn–O"}, "saddle": {"its_unstable_mode_moves_most": "H", "hydrogen": [{"nearest_O_Å": 0.979, "next_O_Å": 1.96, "between_those_O_Å": 2.57, "nearest_O's_metals": "Ga at 1.99 Å (5 O), In at 2.08 Å (5 O), In at 2.13 Å (5 O)", "Bader_charge_e": 0.63}], "atoms_within_3.5_Å_of_the_moving_H_xyz": "H 0.00 0.00 0.00; O -0.73 -0.53 0.39; O 0.02 0.24 -1.94; O 1.06 1.53 0.83; Ga 0.00 -2.26 1.04; Zn 0.60 2.15 -1.13; In -2.04 -0.87 -1.19; In -1.27 0.65 2.08; O 1.22 -2.22 -0.55; O 0.25 -1.24 2.61; In 1.66 -1.01 -2.28; Zn 2.90 1.16 0.15; O -2.70 1.75 1.05; O -2.50 0.78 -2.26", "imaginary_wavenumber_cm⁻¹": 76}, "end": {"hydrogen_is": "a hydroxyl", "hydrogen": [{"nearest_O_Å": 1.047, "next_O_Å": 1.4, "between_those_O_Å": 2.44, "nearest_O's_metals": "Ga at 2.00 Å (4 O), Zn at 2.13 Å (4 O), In at 2.14 Å (6 O)", "Bader_charge_e": 0.64}]}, "end_over_the_start_eV": {"r²SCAN": -0.06, "HSE06": 0.0, "DD-PBE0": 0.0, "HISS": 0.01}, "barrier_eV": {"r²SCAN": 0.5, "HSE06": 0.51, "DD-PBE0": 0.5, "HISS": 0.47, "HSE06, relaxed": 0.5}, "barrier's_range_across_methods": {"eV": 0.04, "percent_of_their_mean": 8}, "zero-point_change_eV": -0.01, "rates": {"100 °C": {"prefactor_THz": 70.0, "log10_of_the_rate_per_second": {"r²SCAN": 7.1, "HSE06": 7.0, "DD-PBE0": 7.0, "HISS": 7.5, "HSE06, relaxed": 7.1}, "range_in_decades": 0.5, "H's_rate_over_D's": 1.0}, "250 °C": {"prefactor_THz": 75.0, "log10_of_the_rate_per_second": {"r²SCAN": 9.0, "HSE06": 9.0, "DD-PBE0": 9.0, "HISS": 9.4, "HSE06, relaxed": 9.1}, "range_in_decades": 0.4, "H's_rate_over_D's": 1.0}, "400 °C": {"prefactor_THz": 79.0, "log10_of_the_rate_per_second": {"r²SCAN": 10.1, "HSE06": 10.1, "DD-PBE0": 10.1, "HISS": 10.4, "HSE06, relaxed": 10.2}, "range_in_decades": 0.3, "H's_rate_over_D's": 1.0}}, "notes": ["At the end, relaxing in HSE06 led to another structure, with a move of 0.7 Å, so that has no value."]}, {"hop": "the proton moves to another O", "saddles_on_the_way": 4, "H_moves_Å": [2.85], "film's_change": {"furthest_move": "Ga by 0.88 Å", "move_over_0.5_Å": "1 Ga and 2 O", "bonds_broken": "1 In–O, 1 Ga–O and 1 Zn–O", "bonds_made": "2 In–O and 1 Ga–O"}, "saddle": {"its_unstable_mode_moves_most": "H", "hydrogen": [{"nearest_O_Å": 1.205, "next_O_Å": 1.29, "between_those_O_Å": 2.48, "nearest_O's_metals": "Zn at 1.94 Å (4 O), Zn at 2.08 Å (4 O), In at 2.14 Å (5 O)", "Bader_charge_e": 0.6}], "atoms_within_3.5_Å_of_the_moving_H_xyz": "H 0.00 0.00 0.00; O -0.05 1.20 -0.10; O 0.34 -1.22 0.26; Zn 2.00 0.99 -0.40; Ga 0.76 -0.72 2.05; Zn -0.04 -0.96 -2.37; O 1.80 -0.32 -1.90; Zn -0.33 2.24 1.52; O -1.75 0.02 -2.10; O 2.36 0.33 1.47; In -1.10 1.99 -1.78; Zn 2.17 -1.95 -0.70; O 0.35 0.96 2.91; In -1.71 -2.43 1.07; O -0.91 -1.46 2.69", "imaginary_wavenumber_cm⁻¹": 1050}, "end": {"hydrogen_is": "a hydroxyl", "hydrogen": [{"nearest_O_Å": 0.98, "next_O_Å": 2.12, "between_those_O_Å": 2.95, "nearest_O's_metals": "Zn at 1.97 Å (4 O), Zn at 2.16 Å (4 O), In at 2.18 Å (5 O)", "Bader_charge_e": 0.6}]}, "end_over_the_start_eV": {"r²SCAN": 0.33, "HSE06": 0.39, "DD-PBE0": 0.39, "HISS": 0.38, "HSE06, relaxed": 0.38}, "barrier_eV": {"r²SCAN": 0.58, "HSE06": 0.67, "DD-PBE0": 0.68, "HISS": 0.76, "HSE06, relaxed": 0.66}, "barrier's_range_across_methods": {"eV": 0.17, "percent_of_their_mean": 26}, "zero-point_change_eV": -0.13, "other_saddles_that_slow_it": [{"over_r²SCAN's_highest_eV": {"r²SCAN": -0.21, "HSE06": -0.28, "DD-PBE0": -0.3, "HISS": -0.44}, "imaginary_wavenumber_cm⁻¹": 265, "zero-point_change_eV": 0.0, "prefactor_THz": {"100 °C": 6.8, "250 °C": 7.6, "400 °C": 8.2}}], "rates": {"100 °C": {"prefactor_THz": 1600.0, "log10_of_the_rate_per_second": {"r²SCAN": 7.2, "HSE06": 6.1, "DD-PBE0": 6.0, "HISS": 5.0, "HSE06, relaxed": 6.2}, "range_in_decades": 2.2, "H's_rate_over_D's": 3.9}, "250 °C": {"prefactor_THz": 450.0, "log10_of_the_rate_per_second": {"r²SCAN": 8.8, "HSE06": 8.1, "DD-PBE0": 8.1, "HISS": 7.4, "HSE06, relaxed": 8.2}, "range_in_decades": 1.5, "H's_rate_over_D's": 2.4}, "400 °C": {"prefactor_THz": 230.0, "log10_of_the_rate_per_second": {"r²SCAN": 9.8, "HSE06": 9.2, "DD-PBE0": 9.2, "HISS": 8.7, "HSE06, relaxed": 9.3}, "range_in_decades": 1.1, "H's_rate_over_D's": 1.9}}, "notes": ["Its rates, and H's over D's (in r²SCAN), count the other saddle given too, while the barrier and the prefactor beside them are those of r²SCAN's highest alone. A height over it is from single points at both saddles, as the search left them, with spin tested only at a narrow gap. Relaxed HSE06 takes HSE06's."]}, {"hop": "the proton moves to another O", "saddles_on_the_way": 1, "H_moves_Å": [3.23], "film's_change": {"furthest_move": "In by 0.50 Å", "bonds_broken": "1 In–O", "bonds_made": "1 In–O"}, "saddle": {"its_unstable_mode_moves_most": "H", "hydrogen": [{"nearest_O_Å": 1.078, "next_O_Å": 1.49, "between_those_O_Å": 2.55, "nearest_O's_metals": "Ga at 1.89 Å (4 O), Zn at 2.04 Å (4 O), Zn at 2.08 Å (4 O)", "Bader_charge_e": 0.61}], "atoms_within_3.5_Å_of_the_moving_H_xyz": "H 0.00 0.00 0.00; O 0.19 -0.48 0.94; O -0.57 0.39 -1.33; Ga 0.05 -2.16 0.09; Ga -1.03 2.00 -0.51; Zn -1.58 -0.10 1.97; O -2.35 0.93 0.50; O 1.21 -1.98 -1.33; Zn 0.79 0.16 -2.70; Zn 1.73 -0.40 2.29; O 0.87 2.70 -0.66; O -1.74 -2.39 -0.25; Zn 2.51 1.74 0.01; O 3.05 -0.07 0.86; Zn 2.90 -0.98 -0.96; In -3.11 -0.34 -0.93; O 2.58 0.69 -1.98", "imaginary_wavenumber_cm⁻¹": 181}, "end": {"hydrogen_is": "a hydroxyl", "hydrogen": [{"nearest_O_Å": 0.969, "next_O_Å": 2.62, "between_those_O_Å": 2.87, "nearest_O's_metals": "Ga at 1.91 Å (4 O), Zn at 2.04 Å (4 O), Zn at 2.13 Å (4 O)", "Bader_charge_e": 0.57}]}, "end_over_the_start_eV": {"r²SCAN": 0.79, "HSE06": 0.87, "DD-PBE0": 0.87, "HISS": 0.9, "HSE06, relaxed": 0.85}, "barrier_eV": {"r²SCAN": 1.01, "HSE06": 1.14, "DD-PBE0": 1.16, "HISS": 1.29, "HSE06, relaxed": 1.13}, "barrier's_range_across_methods": {"eV": 0.28, "percent_of_their_mean": 24}, "zero-point_change_eV": -0.08, "rates": {"100 °C": {"prefactor_THz": 130.0, "log10_of_the_rate_per_second": {"r²SCAN": 0.4, "HSE06": -1.3, "DD-PBE0": -1.5, "HISS": -3.3, "HSE06, relaxed": -1.1}, "range_in_decades": 3.8, "H's_rate_over_D's": 1.8}, "250 °C": {"prefactor_THz": 72.0, "log10_of_the_rate_per_second": {"r²SCAN": 4.1, "HSE06": 2.8, "DD-PBE0": 2.7, "HISS": 1.4, "HSE06, relaxed": 3.0}, "range_in_decades": 2.7, "H's_rate_over_D's": 1.6}, "400 °C": {"prefactor_THz": 51.0, "log10_of_the_rate_per_second": {"r²SCAN": 6.1, "HSE06": 5.2, "DD-PBE0": 5.1, "HISS": 4.0, "HSE06, relaxed": 5.3}, "range_in_decades": 2.1, "H's_rate_over_D's": 1.4}}}]}, {"charge": "−1", "start": {"hydrogen_is": "H on metal", "hydrogen": [{"nearest_O_Å": 2.503, "its_metals": "Zn at 1.66 Å (4 O), In at 1.98 Å (4 O)", "Bader_charge_e": -0.42}]}, "search": "22 relaxations at neighbouring places, 15 NEBs and 19 saddles", "ionising": "It can give electrons to the conduction band, as it becomes a hydroxyl. In r²SCAN the lowest such way found has its top 1.20 eV over the start. That is only an upper bound, and has no rate, since the band lies well over its true edge at this k-point.", "hops": [{"hop": "H moves among the metals", "saddles_on_the_way": 2, "H_moves_Å": [2.91], "film's_change": {"furthest_move": "O by 2.00 Å", "move_over_0.5_Å": "1 O", "bonds_broken": "1 In–O and 1 Zn–O"}, "saddle": {"its_unstable_mode_moves_most": "H", "hydrogen": [{"nearest_O_Å": 2.153, "its_metals": "In at 1.81 Å (4 O), Zn at 1.83 Å (4 O), In at 1.90 Å (5 O)", "Bader_charge_e": -0.45}], "atoms_within_3.5_Å_of_the_moving_H_xyz": "H 0.00 0.00 0.00; In 1.46 -1.07 -0.17; Zn 0.28 1.50 1.01; In -1.61 -0.89 -0.49; O -1.80 0.95 0.70; O 2.08 0.74 0.74; O -0.06 -2.00 -1.38; O -1.47 1.04 -2.10; O 0.06 2.87 -0.44; O -1.58 -2.57 0.93; O 1.54 -2.30 1.57; Zn -1.93 2.54 -0.63; Zn 2.79 1.75 -0.78; In 0.25 1.91 -2.92", "imaginary_wavenumber_cm⁻¹": 336}, "end": {"hydrogen_is": "H on metal", "hydrogen": [{"nearest_O_Å": 2.499, "its_metals": "In at 1.86 Å (4 O), In at 2.04 Å (4 O)", "Bader_charge_e": -0.43}]}, "end_over_the_start_eV": {"r²SCAN": 0.33, "HSE06": 0.27, "DD-PBE0": 0.27, "HISS": 0.24, "HSE06, relaxed": 0.27}, "barrier_eV": {"r²SCAN": 0.82, "HSE06": 0.86, "DD-PBE0": 0.87, "HISS": 0.92}, "barrier's_range_across_methods": {"eV": 0.09, "percent_of_their_mean": 11}, "zero-point_change_eV": 0.0, "rates": {"100 °C": {"prefactor_THz": 28.0, "log10_of_the_rate_per_second": {"r²SCAN": 2.3, "HSE06": 1.8, "DD-PBE0": 1.7, "HISS": 1.1}, "range_in_decades": 1.2, "H's_rate_over_D's": 1.1}, "250 °C": {"prefactor_THz": 33.0, "log10_of_the_rate_per_second": {"r²SCAN": 5.6, "HSE06": 5.2, "DD-PBE0": 5.1, "HISS": 4.7}, "range_in_decades": 0.9, "H's_rate_over_D's": 1.1}, "400 °C": {"prefactor_THz": 36.0, "log10_of_the_rate_per_second": {"r²SCAN": 7.4, "HSE06": 7.1, "DD-PBE0": 7.0, "HISS": 6.7}, "range_in_decades": 0.7, "H's_rate_over_D's": 1.2}}, "notes": ["At the saddle, relaxing in HSE06 led to another structure, with a move of 0.5 Å, so that has no value."]}, {"hop": "from H on metal to a hydroxyl", "saddles_on_the_way": 1, "H_moves_Å": [2.59], "film's_change": {"furthest_move": "Zn by 0.49 Å", "bonds_broken": "1 Zn–O"}, "saddle": {"its_unstable_mode_moves_most": "H", "hydrogen": [{"nearest_O_Å": 1.429, "next_O_Å": 2.57, "between_those_O_Å": 3.14, "nearest_O's_metals": "Zn at 1.96 Å (4 O), In at 2.09 Å (5 O), In at 2.15 Å (4 O)", "its_metals": "Zn at 1.64 Å (3 O), In at 1.93 Å (4 O)", "Bader_charge_e": -0.1}], "atoms_within_3.5_Å_of_the_moving_H_xyz": "H 0.00 0.00 0.00; O 0.15 -0.09 -1.42; Zn -1.01 0.51 1.18; In 0.35 -1.88 -0.24; Zn 1.78 0.99 -1.32; O -1.31 2.20 0.15; O -2.82 -0.18 0.66; O 1.62 2.62 -0.33; O 3.15 -0.19 -0.79; In -0.75 0.78 -3.09; O -1.14 -2.77 -1.41; O -0.88 1.46 2.90; O -2.62 0.14 -2.12; In -2.79 -1.86 -0.61; Ga -0.01 3.45 -0.32; Zn -3.00 1.60 -0.72", "imaginary_wavenumber_cm⁻¹": 1236}, "end": {"hydrogen_is": "a hydroxyl", "hydrogen": [{"nearest_O_Å": 0.995, "next_O_Å": 1.67, "between_those_O_Å": 2.66, "nearest_O's_metals": "Zn at 2.01 Å (4 O), In at 2.12 Å (5 O), In at 2.33 Å (4 O)", "Bader_charge_e": 0.59}], "trapped_electrons": {"of_the_highest_filled_level": "In with 4 O has 20% (and gains 0.59 e), Zn with 3 O has 19% (and gains 0.42 e)", "closest_of_those_metals": "In–Zn at 2.64 Å, against 3.27 in the perfect film"}}, "end_over_the_start_eV": {"r²SCAN": -0.06, "HSE06": -0.14, "DD-PBE0": -0.12, "HISS": -0.02, "HSE06, relaxed": -0.15}, "barrier_eV": {"r²SCAN": 1.51, "HSE06": 1.58, "DD-PBE0": 1.6, "HISS": 1.73, "HSE06, relaxed": 1.57}, "barrier's_range_across_methods": {"eV": 0.23, "percent_of_their_mean": 14}, "zero-point_change_eV": -0.04, "rates": {"100 °C": {"prefactor_THz": 160.0, "log10_of_the_rate_per_second": {"HSE06": -7.1, "DD-PBE0": -7.4, "HISS": -9.2, "HSE06, relaxed": -7.0}, "range_in_decades": 2.2, "H's_rate_over_D's": 3.2}, "250 °C": {"prefactor_THz": 68.0, "log10_of_the_rate_per_second": {"HSE06": -1.4, "DD-PBE0": -1.6, "HISS": -2.9, "HSE06, relaxed": -1.3}, "range_in_decades": 1.5, "H's_rate_over_D's": 2.0}, "400 °C": {"prefactor_THz": 52.0, "log10_of_the_rate_per_second": {"HSE06": 1.9, "DD-PBE0": 1.7, "HISS": 0.7, "HSE06, relaxed": 1.9}, "range_in_decades": 1.2, "H's_rate_over_D's": 1.7}}, "notes": ["At the saddle, in r²SCAN, the highest filled level lies over the conduction edge or within 0.3 eV of it, so in a larger cell the band may take its electrons.", "At the end, in r²SCAN, the highest filled level lies over the conduction edge or within 0.3 eV of it, so in a larger cell the band may take its electrons."]}]}], "note_on_the_runs": "A run of rough relaxations has up to four, with the time of all and the steps of the longest.", "run_times": ["rough r²SCAN relaxations of a search, in our DFT code, 10 runs (169 atoms): 141 to 560 s each on 8 vCPUs (AMD EPYC).", "rough r²SCAN bands, with their saddles and descents, in our DFT code, 57 runs (169 atoms): 261 to 2,561 s each on 8 vCPUs (AMD EPYC).", "r²SCAN saddle search and single point, in our DFT code, 6 runs (169 atoms): 277 to 468 s each on 8 vCPUs (AMD EPYC).", "single points in HSE06, DD-PBE0, HISS, with the search for lower states, in our DFT code, 10 runs (169 atoms): 43 to 115 s each on one H200.", "HSE06 saddle search and single point, in our DFT code, 5 runs (169 atoms): 30 to 52 s each on one H200.", "r²SCAN relaxation and single point, in our DFT code, 5 runs (169 atoms): 196 to 271 s each on 8 vCPUs (AMD EPYC).", "HSE06 relaxation and single point, in our DFT code, 5 runs (169 atoms): 21 to 57 s each on one H200.", "the whole cell's rough r²SCAN force constants, by finite differences, in our DFT code, 7 runs (169 atoms): 156 to 225 s each on one H200.", "the whole cell's rough r²SCAN force constants, by finite differences, in our DFT code (169 atoms): 208 s on one H100.", "single points in r²SCAN, HSE06, DD-PBE0, HISS, with the search for lower states, in our DFT code, 2 runs (169 atoms): 46 to 77 s each on one H100."]}